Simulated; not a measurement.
{"formula": "Rb(NH3)2Br", "space_group": "C2/c", "property": "electric field gradients and quadrupole couplings", "method": {"name": "r²SCAN+rVV10", "program": "dft", "known_error": "In our tests on 74 crystals, 83 quadrupole couplings of various elements lay typically 10% from the measured ones, and within 25% four times in five, though small ones can be far off."}, "notes": ["The gradients are for atoms at rest. Vzz is the tensor's principal value of largest size. A coupling is the size of eQVzz/h, for the isotope's tabulated quadrupole moment Q (Stone, IAEA, INDC(NDS)-0833, 2021). A site's number counts its element's sites in the structure's order.", "Our tests had no ²H, and no ¹⁴N in a molecule. Where water or a CH₃, NH₃ or NH₄ group turns, a measured coupling is an average, and can be far smaller.", "The remaining notes are on the crystal's structure and ground state.", "The gap in r²SCAN+rVV10 is typically 20 to 30% too narrow, by our tests."], "caution": "Some of these results are doubtful; see the notes after them.", "values": {"sites": {"Rb": {"Vzz_1e21_V_per_m2": 1.97, "asymmetry": 0.82, "isotope": "87Rb", "quadrupole_coupling_size_MHz": 6.34, "highest_NQR_line_MHz": 3.51}, "N": {"Vzz_1e21_V_per_m2": -7.38, "asymmetry": 0.06, "isotope": "14N", "quadrupole_coupling_size_MHz": 3.65, "highest_NQR_line_MHz": 2.79}, "H1": {"Vzz_1e21_V_per_m2": 3.62, "asymmetry": 0.1, "isotope": "2H", "quadrupole_coupling_size_MHz": 0.25, "highest_NQR_line_MHz": 0.194}, "H2": {"Vzz_1e21_V_per_m2": 3.58, "asymmetry": 0.1, "isotope": "2H", "quadrupole_coupling_size_MHz": 0.247, "highest_NQR_line_MHz": 0.192}, "H3": {"Vzz_1e21_V_per_m2": 3.48, "asymmetry": 0.11, "isotope": "2H", "quadrupole_coupling_size_MHz": 0.24, "highest_NQR_line_MHz": 0.187}, "Br": {"Vzz_1e21_V_per_m2": -3.52, "asymmetry": 0.4, "Vzz_axis": "at 66° to the line to its nearest atom, an H", "isotope": "79Br", "quadrupole_coupling_size_MHz": 26.3, "highest_NQR_line_MHz": 13.5}}}, "structure": {"cell": {"a": 11.295, "b": 8.3, "c": 7.039, "beta": 127}, "sites": [["Rb", "4e", 0, 0.2097, 0.25], ["N", "8f", 0.2068, 0.4512, 0.26], ["H", "8f", 0.1215, 0.4468, 0.0831], ["H", "8f", 0.2139, 0.4339, 0.8162], ["H", "8f", 0.2024, 0.0691, 0.7353], ["Br", "4e", 0, 0.7994, 0.25]], "relaxed_in": "r²SCAN+rVV10", "starting_structure": "a calculated one from the Alexandria database"}, "ground_state": {"method": "r²SCAN+rVV10", "program": "dft", "energy_above_hull_meV_per_atom": 16, "magnetic_order": "none"}, "notes_on_the_results": {"notes": ["By Löwdin's projections, Br's p orbital along the axis of Vzz holds 1.93 electrons, and the two across it 1.90 each on average. These counts move charge from anions to cations, so they compare only between sites with like neighbours, and to about 0.03 electron. In our tests an imbalance of under 0.2 electron followed the gradient poorly.", "Where the asymmetry is near 1, Vzz's sign and axis say little.", "The remaining notes are on the crystal's structure and ground state.", "The crystal's relaxation moved far from the starting structure.", "The crystal's strongest bonds, judged by their lengths, formed chains before its relaxation, and now form a three-dimensional network."]}, "run_times": {"this_property": ["r²SCAN+rVV10 single point with electric field gradients (20 atoms, 144 k-points): 9 s on 16 vCPUs (Intel Xeon).", "r²SCAN+rVV10 single point (20 atoms, 144 k-points): 10 s on 16 vCPUs (Intel Xeon).", "Together these used 5.1 vCPU-minutes."]}}